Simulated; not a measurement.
{"material": "HfO2 with Ca on 3.12% of the cation sites and compensating vacancies on 1.56% of the O sites, as a (001) film at -1% biaxial strain", "series": ["Fluorite oxides with 1 Ca on cation sites and 1 anion vacancy, in a cell of 32 formula units, as a (001) film at -1% strain: the host changes", "HfO2 with 1 X on cation sites and 1 anion vacancy, in a cell of 32 formula units, as a (001) film at -1% strain: the element X changes", "HfO2 with 1 Ca on cation sites and 1 anion vacancy, in a cell of 32 formula units, as a (001) film: the strain changes"], "method": "Plane-wave PAW DFT in our DFT code, with static nuclei, in a neutral periodic cell of 32 formula units, Hf31CaO63. Structures were searched with the learned potential PET-MAD, which also proposed the steps, and relaxed on r²SCAN+rVV10's forces at the k-point (¼, ¼, ¼). Values in r²SCAN, PBEsol and LDA are each relaxed again in that functional, on its own lattice, and HSE06's are single points on the r²SCAN+rVV10 structures. Energies, gaps and charges are taken on four k-points that include Γ, after a search for lower electronic states, which also tries spin in the main method, and in the others if the gap is narrow. A gap is between the last filled and the first empty level there, a defect's included. The smooth cutoff is centred at 570 eV, or 510 eV in HSE06. The film is a bulk cell with no surfaces, whose plane is held at this strain from the same composition's stress-free polar phase (positive is tensile). It can stretch and shear out of that plane. The polar phase's long axis is a, its polar and spacer layers alternate along b, and its polar axis is c. Space groups are those of the pure oxides. The starting state was tested for a plateau by relaxing its atoms further, towards 0.001 eV/Å, and then its cell if they moved, and any fall of over 0.5 meV per formula unit was kept. The reversed states and any minimum on a route weren't tested so. The cations are in one fixed quasi-random arrangement. Coordinations are Hoppe's effective ones, with their weighted bond lengths. The dopants' and vacancies' sites aren't searched again in the reversed state, so it can differ in energy. Uniform reversal is a climbing elastic band on which the rows of anions along c are held in step, as is the ions' net shift along a and b. The atoms are otherwise free. A barrier is its top over the starting state. That top wasn't tested for a second unstable direction, so a lower way may lie beside it. The polarisation is half the charge that a reversal moves along c, by Berry phases. Those phases, and the images' and the reversed state's energies, are at (¼, ¼, ¼). The steepest slope is the field along c at which the band's own path would run downhill throughout. Nothing is relaxed in a field, so it only estimates the intrinsic coercive field. Real films switch by nuclei and moving walls, at lower fields. The free path holds no atoms, and its barrier depends on the cell's size. It was searched with PET-MAD, on which its way between the saddles rests. The other methods have only the saddle that is highest in the main one.", "known_errors": ["The checks against measurements give mean differences, for r²SCAN+rVV10 unless another method is named. Our marks were set beforehand. A value's is in brackets, and changes between compositions or stresses have to be within 50% of their size, with 80% going the right way.", "The polarisation by the tetragonal route, against spontaneous ones inferred from Y-doped HfO2 films: 12% off on 3 values (mark 20%). This met our marks.", "That polarisation, against √3 times the remanent one of (111) HfO2 films with Ce, Y or Zr: 2.1 times as large on 5 values (mark 20%); the changes are 46% off; 2 of 2 go the right way. This missed our marks. A remanent value counts only the part of a film that is polar and switches.", "The steepest slope of a uniform reversal's energy against its polarisation, on the route where it's least, against the coercive fields along c of (111) HfO2 films with Ce, Y or Zr: 7.7 times as large on 5 values (mark 50%). This missed our marks. Films switch by nuclei and moving walls.", "Barriers have no measured values. Other dopants weren't checked, nor the effects of vacancies or strain.", "VASP's r²SCAN+rVV10 differs by 4% on 22 barriers (of 74 meV per formula unit on average).", "In undoped crystals, on 24 barriers (of 106 meV per formula unit on average), the differences from the RPA are 5% for r²SCAN+rVV10, 7% for r²SCAN, 5% for PBEsol, 9% for LDA and 12% for HSE06.", "The free path is searched twice, the second time harder, and the lower sound one is kept. ", "Our DFT code warns that the Berry phases' mesh is coarse, but 2×2×4 k-points changed 15 polarisations by 0.3% at most.", "Another quasi-random arrangement of the dopants changed 48 uniform barriers by 11% on average, and 37 meV per formula unit at most."], "doubts": ["Some of these results are doubtful; see the notes after them."], "starting_state": {"r²SCAN+rVV10": {"a_b_c_A": [5.183, 4.971, 5.096], "volume_per_cation_site_A3": 32.83, "by_element": {"Ca": {"coordination": 5.9, "bond_A": 2.281, "bader_charge_e": 1.57}, "Hf": {"coordination": 6.7, "bond_A": 2.121, "bader_charge_e": 2.73}, "O": {"coordination": 3.4, "bond_A": 2.121, "bader_charge_e": -1.37}}, "mean_anion_shifts_from_fluorite_A": {"tetragonal_along_a": 0.335, "polar_along_c": 0.283, "antipolar_along_c": 0.283}, "mean_stress_in_the_plane_GPa": -4.9}, "gap_eV": {"r²SCAN+rVV10": 4.06, "HSE06": 5.23}}, "uniform_reversal": {"by the tetragonal structure": {"motion": "The threefold oxygens go back through their fluorite sites, and the same layers end polar.", "barrier_meV_per_formula_unit": {"r²SCAN+rVV10": 68.7, "PBEsol": 63.7, "LDA": 60.9, "HSE06": 62.6}, "polarisation_uC_per_cm2": {"r²SCAN+rVV10": 52.4, "r²SCAN": 50.9, "PBEsol": 52.7, "LDA": 54.6}, "steepest_slope_as_a_field_there_and_back_MV_per_cm": {"r²SCAN+rVV10": [15.2, 12.5], "PBEsol": [14.0, 12.2], "LDA": [13.8, 11.8]}, "reversed_state's_energy_meV_per_formula_unit": {"r²SCAN+rVV10": 19.5, "r²SCAN": 18.6, "PBEsol": 17.4, "LDA": 18.1}, "no_field": "In r²SCAN the band takes another way, or is too irregular for one.", "r²SCAN+rVV10": {"tetragonal_minimum": "yes", "anions'_mean_travel_against_the_cations_A": 0.549, "effective_charge_of_an_anion_over_that_travel_e": -1.99, "images": {"charge_switched_uC_per_cm2": [0.0, 6.2, 12.8, 20.1, 27.9, 35.1, 48.4, 61.6, 71.7, 82.8, 91.1, 98.2, 104.8], "energy_meV_per_formula_unit": [0.0, 8.0, 27.1, 48.0, 61.4, 64.8, 61.3, 65.3, 68.5, 61.9, 45.2, 27.5, 19.5], "largest_force_left_eV_per_A": 0.03}}, "top": {"r²SCAN+rVV10": {"a_b_c_A": [5.183, 4.971, 5.094], "angles_deg": [90.7, 89.9, 90.0], "volume_per_cation_site_A3": 32.81, "by_element": {"Ca": {"coordination": 6.6, "bond_A": 2.298, "bader_charge_e": 1.58}, "Hf": {"coordination": 6.5, "bond_A": 2.12, "bader_charge_e": 2.73}, "O": {"coordination": 3.3, "bond_A": 2.124, "bader_charge_e": -1.37}}, "mean_anion_shifts_from_fluorite_A": {"tetragonal_along_a": 0.27, "polar_along_c": -0.085, "antipolar_along_c": -0.07}, "mean_stress_in_the_plane_GPa": -5.0}, "gap_eV": {"r²SCAN+rVV10": 4.57, "HSE06": 5.74}}}, "with the layers changing roles": {"motion": "The spacer layers turn polar as the polar ones turn into spacers. Halfway is the Pbcn structure, or the tetragonal one where the antipolar shift vanishes.", "barrier_meV_per_formula_unit": {"r²SCAN+rVV10": 79.1, "r²SCAN": 78.1, "PBEsol": 73.6, "LDA": 72.3, "HSE06": 72.8}, "polarisation_uC_per_cm2": {"r²SCAN+rVV10": 53.2, "r²SCAN": 51.4, "PBEsol": 53.2, "LDA": 55.1}, "steepest_slope_as_a_field_there_and_back_MV_per_cm": {"r²SCAN+rVV10": [15.2, 14.6], "r²SCAN": [15.3, 14.6], "PBEsol": [14.3, 13.6], "LDA": [14.1, 14.0]}, "reversed_state's_energy_meV_per_formula_unit": {"r²SCAN+rVV10": 21.1, "r²SCAN": 20.4, "PBEsol": 21.2, "LDA": 23.0}, "antipolar_shift_near_halfway_A": {"r²SCAN+rVV10": 0.02, "r²SCAN": 0.02, "PBEsol": 0.02, "LDA": 0.02}, "r²SCAN+rVV10": {"anions'_mean_travel_against_the_cations_A": 0.558, "effective_charge_of_an_anion_over_that_travel_e": -1.99, "images": {"charge_switched_uC_per_cm2": [0.0, 5.4, 10.9, 16.8, 23.1, 29.8, 37.3, 45.8, 57.1, 66.4, 75.1, 82.4, 89.2, 95.2, 101.0, 106.5], "energy_meV_per_formula_unit": [0.0, 6.0, 20.8, 39.1, 55.7, 66.2, 69.6, 67.5, 68.1, 75.1, 78.9, 73.5, 59.3, 41.4, 26.8, 21.1], "largest_force_left_eV_per_A": 0.06}}, "top": {"r²SCAN+rVV10": {"a_b_c_A": [5.183, 4.971, 5.097], "angles_deg": [90.4, 89.5, 90.0], "volume_per_cation_site_A3": 32.83, "by_element": {"Ca": {"coordination": 6.5, "bond_A": 2.298, "bader_charge_e": 1.58}, "Hf": {"coordination": 6.4, "bond_A": 2.116, "bader_charge_e": 2.73}, "O": {"coordination": 3.3, "bond_A": 2.12, "bader_charge_e": -1.37}}, "mean_anion_shifts_from_fluorite_A": {"tetragonal_along_a": 0.276, "polar_along_c": -0.1, "antipolar_along_c": 0.093}, "mean_stress_in_the_plane_GPa": -5.5}, "gap_eV": {"r²SCAN+rVV10": 4.47, "HSE06": 5.63}}}, "across the cation planes": {"motion": "The threefold oxygens go on through a plane of cations, by the Pbcm structure. That moves charge the opposite way to the other two routes.", "barrier_meV_per_formula_unit": {"r²SCAN+rVV10": 161.6, "r²SCAN": 173.2, "PBEsol": 160.0, "LDA": 157.5, "HSE06": 184.7}, "polarisation_uC_per_cm2": {"r²SCAN+rVV10": 66.0, "r²SCAN": 66.9, "PBEsol": 65.8, "LDA": 66.0}, "steepest_slope_as_a_field_there_and_back_MV_per_cm": {"r²SCAN+rVV10": [20.7, 20.0], "r²SCAN": [21.3, 20.6], "PBEsol": [21.3, 20.4], "LDA": [22.9, 21.5]}, "reversed_state's_energy_meV_per_formula_unit": {"r²SCAN+rVV10": -0.1, "r²SCAN": -0.1, "PBEsol": -0.1, "LDA": -0.2}, "r²SCAN+rVV10": {"anions'_mean_travel_against_the_cations_A": 0.688, "effective_charge_of_an_anion_over_that_travel_e": -2.0, "images": {"charge_switched_uC_per_cm2": [0.0, 7.7, 16.9, 29.1, 44.2, 63.0, 85.5, 104.1, 116.9, 124.9, 131.9], "energy_meV_per_formula_unit": [0.0, 10.5, 43.3, 94.8, 143.6, 161.4, 144.1, 84.0, 33.1, 8.7, -0.1], "largest_force_left_eV_per_A": 0.08}}, "top": {"r²SCAN+rVV10": {"a_b_c_A": [5.183, 4.971, 5.026], "angles_deg": [90.4, 90.3, 90.0], "volume_per_cation_site_A3": 32.37, "by_element": {"Ca": {"coordination": 5.6, "bond_A": 2.282, "bader_charge_e": 1.57}, "Hf": {"coordination": 6.3, "bond_A": 2.114, "bader_charge_e": 2.71}, "O": {"coordination": 3.2, "bond_A": 2.108, "bader_charge_e": -1.36}}, "mean_anion_shifts_from_fluorite_A": {"tetragonal_along_a": 0.371, "polar_along_c": 0.603, "antipolar_along_c": 0.606}, "mean_stress_in_the_plane_GPa": -2.3}, "gap_eV": {"r²SCAN+rVV10": 3.7, "HSE06": 4.83}}}}, "easiest_uniform_route": {"r²SCAN+rVV10": "by the tetragonal structure", "PBEsol": "by the tetragonal structure", "LDA": "by the tetragonal structure", "HSE06": "by the tetragonal structure"}, "lowest_free_path_found": {"search": "PET-MAD relaxed 14 paths, towards 3 reversed states. The one that was kept, by its r²SCAN+rVV10 top, began as the route across the cation planes, taken by single rows of oxygen. It has 8 high summits in PET-MAD, of which r²SCAN+rVV10 refined 2.", "barrier_meV_per_formula_unit": {"r²SCAN+rVV10": 33.3, "r²SCAN": 32.3, "PBEsol": 29.8, "LDA": 33.3, "HSE06": 34.0}, "PET-MAD": {"deepest_well_on_the_way_under_both_polar_states_meV_per_formula_unit": 44}, "r²SCAN+rVV10": {"barrier_eV_per_cell": 1.07, "barrier_over_the_lowest_uniform_one": 0.48, "rows_of_oxygen_at_the_top": {"under a fifth of the way": 5, "on their way": 3, "over four fifths of the way": 0}}, "top": {"r²SCAN+rVV10": {"a_b_c_A": [5.183, 4.971, 5.124], "angles_deg": [87.3, 90.1, 90.0], "volume_per_cation_site_A3": 32.97, "by_element": {"Ca": {"coordination": 5.8, "bond_A": 2.286, "bader_charge_e": 1.58}, "Hf": {"coordination": 6.6, "bond_A": 2.117, "bader_charge_e": 2.72}, "O": {"coordination": 3.3, "bond_A": 2.116, "bader_charge_e": -1.36}}, "mean_anion_shifts_from_fluorite_A": {"tetragonal_along_a": 0.326, "polar_along_c": 0.412, "antipolar_along_c": 0.417}, "mean_stress_in_the_plane_GPa": -4.2}, "gap_eV": {"r²SCAN+rVV10": 4.16, "HSE06": 5.33}}}, "changes": {"from": "HfO2 with Ca on 3.12% of the cation sites and compensating vacancies on 1.56% of the O sites, as a (001) film at 0% biaxial strain", "the barrier to uniform reversal by the tetragonal structure, in meV per formula unit": {"r²SCAN+rVV10": -0.3, "PBEsol": -1.0, "LDA": -1.9, "HSE06": -1.7, "methods_agree_on_the_sign": "too close to tell among these, but there is no value in r²SCAN"}, "the barrier to uniform reversal with the layers changing roles, in meV per formula unit": "Not compared, as the two cases' bands pass by different structures halfway.", "the barrier to uniform reversal across the cation planes, in meV per formula unit": {"r²SCAN+rVV10": -6.3, "r²SCAN": -7.0, "PBEsol": -9.5, "LDA": -9.7, "HSE06": -12.0, "methods_agree_on_the_sign": "yes"}, "the barrier on the lowest free path found, in meV per formula unit": {"r²SCAN+rVV10": -2.5, "r²SCAN": -3.1, "PBEsol": -2.3, "LDA": -1.6, "HSE06": -3.0, "methods_agree_on_the_sign": "too close to tell", "note": "The other case's record lists a doubt on this."}, "the polarisation that reverses by the tetragonal structure, in μC/cm²": {"r²SCAN+rVV10": 2.9, "r²SCAN": 3.0, "PBEsol": 2.7, "LDA": 2.5, "methods_agree_on_the_sign": "yes"}, "the polarisation that reverses across the cation planes, in μC/cm²": {"r²SCAN+rVV10": -0.5, "r²SCAN": -0.7, "PBEsol": -0.5, "LDA": -0.1, "methods_agree_on_the_sign": "too close to tell"}}, "r²SCAN+rVV10_structure_at_the_top_by_the_tetragonal_structure": {"cell_A": [[10.366, 0.0, 0.0], [0.0, 9.942, 0.0], [0.025, -0.128, 10.187]], "fractional_positions": {"Ca": "0.9974 0.0033 0.0232", "Hf": "0.9974 0.0038 0.5253; 0.0053 0.2393 0.2704; 0.0085 0.2456 0.7748; 0.9965 0.5042 0.0247; 0.9959 0.4922 0.5136; 0.0045 0.7521 0.2739; 0.0186 0.7349 0.7586; 0.2511 0.9989 0.2690; 0.2593 0.0100 0.7794; 0.2404 0.2471 0.0252; 0.2430 0.2495 0.5249; 0.2507 0.5043 0.2757; 0.2628 0.5082 0.7811; 0.2381 0.7506 0.0263; 0.2480 0.7553 0.5228; 0.4948 0.0046 0.0268; 0.4912 0.0059 0.5241; 0.4999 0.2475 0.2743; 0.5093 0.2556 0.7751; 0.4918 0.5068 0.0316; 0.4918 0.5026 0.5230; 0.5066 0.7459 0.2820; 0.5167 0.7481 0.7782; 0.7511 0.0019 0.2707; 0.7429 0.0135 0.7629; 0.7426 0.2406 0.0243; 0.7448 0.2528 0.5163; 0.7552 0.4985 0.2730; 0.7619 0.5060 0.7738; 0.7404 0.7423 0.0355; 0.7532 0.7523 0.5260", "O": "0.1458 0.1244 0.1523; 0.1006 0.1186 0.3971; 0.1475 0.1131 0.6424; 0.1165 0.1274 0.8894; 0.0857 0.3635 0.1328; 0.1509 0.3691 0.3861; 0.0886 0.3586 0.6295; 0.1638 0.3707 0.8846; 0.1437 0.6136 0.1427; 0.1018 0.6206 0.3944; 0.1535 0.6190 0.6479; 0.1112 0.6185 0.8961; 0.1061 0.8614 0.1454; 0.1552 0.8685 0.3857; 0.0951 0.8596 0.6241; 0.1475 0.8668 0.8778; 0.3923 0.1353 0.1466; 0.3500 0.1295 0.3970; 0.3961 0.1402 0.6478; 0.3603 0.1402 0.8995; 0.3385 0.3917 0.1296; 0.4007 0.3845 0.3828; 0.3389 0.3931 0.6302; 0.4158 0.3981 0.8787; 0.3916 0.6387 0.1499; 0.3531 0.6302 0.3970; 0.4055 0.6404 0.6471; 0.3610 0.6426 0.8984; 0.3454 0.8922 0.1240; 0.4031 0.8830 0.3846; 0.3429 0.8945 0.6299; 0.4152 0.8945 0.8752; 0.6394 0.1126 0.1426; 0.5997 0.1199 0.3916; 0.6424 0.1309 0.6397; 0.6031 0.1194 0.8923; 0.5880 0.3600 0.1309; 0.6494 0.3688 0.3836; 0.5932 0.3782 0.6372; 0.6687 0.3619 0.8785; 0.6394 0.6146 0.1559; 0.6045 0.6236 0.4067; 0.6569 0.6338 0.6570; 0.6107 0.6187 0.9054; 0.5923 0.8630 0.1390; 0.6551 0.8689 0.3921; 0.5995 0.8818 0.6440; 0.6793 0.8702 0.8920; 0.8787 0.1414 0.1560; 0.8510 0.1205 0.4030; 0.8938 0.1302 0.6471; 0.8547 0.1258 0.8915; 0.8347 0.3958 0.1158; 0.8987 0.3754 0.3767; 0.8394 0.3877 0.6251; 0.9171 0.3996 0.8697; 0.8938 0.6303 0.1504; 0.8507 0.6228 0.4004; 0.9050 0.6225 0.6421; 0.8645 0.6601 0.8936; 0.8456 0.8778 0.1393; 0.9015 0.8736 0.3983; 0.8557 0.8738 0.6653"}}, "notes_on_the_results": {"doubts": ["In r²SCAN the band by the tetragonal structure settled on another way than in r²SCAN+rVV10, so its top (80.6 meV per formula unit) isn't counted as this route's barrier.", "In PET-MAD the free path passes through a structure 44 meV per formula unit below both polar states. The barrier that is given counts from the start, and the climb out of that structure is larger."]}, "run_times": ["tighter r²SCAN+rVV10 relaxations of the phases in our DFT code, 6 runs (95 atoms): 69 to 139 s each on 8 vCPUs (AMD EPYC, Intel Xeon).", "one route's r²SCAN+rVV10 relaxations and elastic bands in our DFT code, with starts and steps from PET-MAD, 3 runs (95 atoms): 910 to 1,680 s each on 8 vCPUs (Intel Xeon).", "a search for paths with PET-MAD, and its r²SCAN+rVV10 saddles in our DFT code, 2 runs (95 atoms): 1,048 to 1,570 s each on 16 vCPUs (AMD EPYC, Intel Xeon).", "r²SCAN+rVV10 single points in our DFT code, with a search for lower electronic states and Bader charges (95 atoms): 2,882 s on 8 vCPUs (Intel Xeon).", "the phases, bands and saddle relaxed again in r²SCAN, in our DFT code, with steps from PET-MAD (95 atoms): 2,301 s on 8 vCPUs (Intel Xeon).", "tighter r²SCAN relaxations of the phases in our DFT code (95 atoms): 287 s on 8 vCPUs (AMD EPYC).", "r²SCAN single points in our DFT code, with a search for lower electronic states (95 atoms): 1,004 s on 8 vCPUs (AMD EPYC).", "the phases, bands and saddle relaxed again in PBEsol, in our DFT code, with steps from PET-MAD (95 atoms): 3,839 s on 8 vCPUs (Intel Xeon).", "tighter PBEsol relaxations of the phases in our DFT code (95 atoms): 310 s on 8 vCPUs (Intel Xeon).", "PBEsol single points in our DFT code, with a search for lower electronic states (95 atoms): 526 s on 8 vCPUs (Intel Xeon).", "the phases, bands and saddle relaxed again in LDA, in our DFT code, with steps from PET-MAD (95 atoms): 2,316 s on 8 vCPUs (Intel Xeon).", "tighter LDA relaxations of the phases in our DFT code (95 atoms): 219 s on 8 vCPUs (Intel Xeon).", "LDA single points in our DFT code, with a search for lower electronic states (95 atoms): 241 s on 8 vCPUs (Intel Xeon).", "HSE06 single points in our DFT code, with a search for lower electronic states (95 atoms): 4,258 s on 16 vCPUs (Intel Xeon).", "r²SCAN+rVV10 single points in our DFT code, with a search for lower electronic states and Berry phases (95 atoms): 2,341 s on 8 vCPUs (Intel Xeon).", "r²SCAN single points in our DFT code, with a search for lower electronic states and Berry phases (95 atoms): 3,659 s on 8 vCPUs (Intel Xeon).", "PBEsol single points in our DFT code, with a search for lower electronic states and Berry phases (95 atoms): 616 s on 8 vCPUs (AMD EPYC).", "LDA single points in our DFT code, with a search for lower electronic states and Berry phases (95 atoms): 941 s on 8 vCPUs (Intel Xeon)."]}